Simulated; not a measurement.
{"formula": "Ag2O", "space_group": "Pn-3m", "property": "point defect", "of": {"defect": "Cd on Ag's site"}, "method": {"name": "HSE06 supercell at one k-point, with the atoms held where r²SCAN left them after a search in PBEsol, and corrected for its size", "program": "VASP 6.6.1, with our DFT code for the band gap and the permittivities, and pydefect 0.10.1 for the correction", "known_error": "Twenty donors' levels were 0.13 eV from measured ones on average, but the eight deeper than 0.1 eV were 0.3 off and the worst 1.2."}, "notes": ["Charges from +1 to −1 were calculated, in a supercell of 48 atoms whose images lie 9.5 Å apart. There, at one mean-value k-point, away from Γ, VASP relaxed twelve defect structures with PBEsol, and then, with r²SCAN, the best at each charge that the defect held. A relaxation stops, often at its first step in the second functional, once it is predicted to gain under 4 meV more in the first or 8 meV in the second, and that gain is counted. One that runs out of steps may have up to 50 meV left. The size correction (after Kumagai and Oba) uses a static permittivity of 6.9, from our DFT code's perturbation theory with r²SCAN. That functional gives this crystal a direct gap of only 0.24 eV, so the permittivity is a rough one, from a coarse k-mesh that avoids the points of high symmetry.", "Only the nearest neighbours are listed, so longer bonds may be left out.", "The remaining notes are on the crystal's structure and ground state.", "r²SCAN puts Cu's and Ag's filled d levels too high, so such a compound's gap is typically 0.8 to 1.5 eV too narrow, and can close."], "caution": "Some of these results are doubtful; see the notes after them.", "structure": {"origin_choice": 2, "cell": {"a": 4.757}, "sites": [["Ag", "4b", 0, 0, 0], ["O", "2a", 0.25, 0.25, 0.25]], "relaxed_in": "r²SCAN", "starting_structure": "a measured one from the Crystallography Open Database"}, "values": {"host_band_gap_eV": 1.14, "stable_charges": [1, 0], "further_charges_may_be_stable": true, "transition_levels": [{"charges": "+1/0", "above_valence_band_eV": null, "below_conduction_band_eV": null}]}, "ground_state": {"method": "r²SCAN", "program": "our DFT code", "energy_above_hull_meV_per_atom": 0, "magnetic_order": "none"}, "notes_on_the_results": {"notes": ["VASP then ran HSE06 on two of the defect's structures and on the perfect cell, with the atoms held. Those are the states that were stable in r²SCAN or might become so, and the hybrid hasn't tested any other charge. The valence-band top is the perfect cell's highest level, moved by r²SCAN's step from its k-point to the true top, and the gap of 1.1 eV is HSE06's by our DFT code.", "A carrier that is widely spread in r²SCAN isn't shown to be localised in the hybrid. In so small a cell its exchange with itself and the size correction then make its level too deep, so that isn't settled.", "As the Fermi level rises through the gap, the defect's charge goes from +1 to 0. (+1/0) isn't settled, and came out 0.99 eV above the valence-band top and 0.15 eV below the conduction-band bottom. No negative state was found to be stable in the gap.", "Counting from the valence-band top, the study from r²SCAN's energies, in the same gap, has (+1/0) shallow, about 0.15 eV from the conduction-band bottom by a hydrogen-like model.", "At a charge of +1, it has 2 O at 2.08 Å, where Ag had 2 O at 2.06 Å, and lies 0.5 Å off the site. At a charge of 0, with one unpaired electron and 32% of the atoms' spin on one Cd, two Ag and one O, it has 2 O at 2.14 Å, where Ag had 2 O at 2.06 Å, and lies 0.8 Å off the site.", "At a charge of −1 the extra electrons spread widely from each of the search's usual starting structures that settled in PBEsol, whose conduction band lies too low. So three distorted starting structures were relaxed again at a k-point where that band lies 1.08 eV higher. None gave a settled structure with those electrons localised in the gap. A DX centre isn't ruled out."]}, "run_times": {"this_property": ["Our DFT code, r²SCAN single point (6 atoms, 5×5×5 k-mesh): 7 s on 4 vCPUs (Intel Xeon).", "Our DFT code, HSE06 single point (6 atoms, 128 k-points): 10 s on 16 vCPUs (AMD EPYC).", "Our DFT code, r²SCAN single point with band energies (6 atoms, 256 k-points, bands at 4 k-points): 9 s on 4 vCPUs (Intel Xeon).", "Our DFT code, r²SCAN DFPT permittivity and Born charges with their ground state (6 atoms, 5×5×5 k-mesh): 2.3 min on 4 vCPUs (Intel Xeon).", "Our DFT code, r²SCAN DFPT Γ-point phonons with their ground state (6 atoms, 5×5×5 k-mesh): 10 min on 4 vCPUs (Intel Xeon).", "pydefect, finite-size charge corrections, 11 runs: 2 to 3 s each on 4 vCPUs (Intel Xeon), summing to 23 s.", "Its runs, timed or not, include those on the perfect crystal, and the semilocal search for the defect's structures."]}}